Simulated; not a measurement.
{"title": "Co-reactant's ligand exchange, on hydroxylated α-Al₂O₃(0001), with 15.3 bridging OH per nm²: first Al(NMe₂)₃ monomer binds at O–H and loses NMe₂ as HNMe₂; and in this step H₂O replaces the grafted group's NMe₂ with OH, releasing HNMe₂", "sort": "co-reactant's ligand exchange", "process": "Steps of this sort occur in a co-reactant's half-cycle of atomic layer deposition. These molecules and this surface are one of many combinations that were calculated for comparison, and need not be a working process.", "equation": "O–Al(NMe₂)₂* + H₂O → O–Al(NMe₂)(OH)* + HNMe₂", "notation": "A star marks what is bound to the surface. The atoms before a grafted atom count the surface's hydrogens that its ligands have taken, and it may be bonded to more. NMe₂ is dimethylamido.", "surface": "hydroxylated α-Al₂O₃(0001), with 15.3 bridging OH per nm², carrying the product of O–H* + Al(NMe₂)₃ → O–Al(NMe₂)₂* + HNMe₂. Its Al atom is bonded to one O and one OH of the face's own", "molecules": ["Al(NMe₂)₃, tris(dimethylamido)aluminium", "H₂O, water", "HNMe₂, dimethylamine"], "series": [{"series": "on several surfaces: first Al(NMe₂)₃ monomer binds at X–H and loses NMe₂ as HNMe₂; and in this step H₂O replaces the grafted group's NMe₂ with OH, releasing HNMe₂", "what_changes": "the surface", "here": "hydroxylated α-Al₂O₃(0001), with 15.3 bridging OH per nm²"}, {"series": "on hydroxylated α-Al₂O₃(0001), with 15.3 bridging OH per nm²: first AlL₃ binds at O–H and loses L as HL; and in this step H₂O replaces the grafted group's L with OH, releasing HL", "what_changes": "the ligand L", "here": "NMe₂"}], "method": {"slab": "The slab was cut from the bulk crystal, with 4 Al–O₃–Al layers, of which the lowest is held. Each outer Al was replaced by three H. Its back is bare and relaxed. The cell has r²SCAN+rVV10's own lattice constants. For this record DFT relaxed all but the 35 held atoms of the slab's 172 (Al₅₀C₄H₃₂N₂O₈₄), in a periodic cell of 12.58 by 12.58 Å at 120° (1.37 nm²) that is 25 Å high. Any DFT that went into making the slab beforehand, as for its lattice constants, was done in our DFT code, another plane-wave PAW code.", "dft": "Plane-wave PAW DFT in VASP 6.6.1, with a cutoff of 500 eV, the Γ point alone, Gaussian smearing of 0.01 eV and a dipole correction. Each gas is one molecule in a box, at the same cutoff. The PAW datasets are VASP's Al, C_GW_new, H_GW, N_GW_new and O_GW_new, whose projectors are applied in real space on slabs. Structures were converged on r²SCAN+rVV10's own forces, to 0.03 eV/Å unless a doubt says otherwise, by our optimiser, in which a learned potential only chooses the next point. Each energy is then a single point from a fresh start, with its total moment held at a whole number. Where a closed shell on a slab had orbitals that polarise easily, or a narrow gap, a start with opposed moments was tried too, and a triplet if that won, if the gap was narrow or, in r²SCAN+rVV10, if one atom had filled and empty levels close together. A molecule with a small gap was tried at other total moments. Other methods began from r²SCAN+rVV10's moments, and on a slab kept an open shell's total. The lowest state is given, and that search can miss a lower one. The values in HSE06-D3(BJ), rev-vdW-DF2 and RPBE are such single points on r²SCAN+rVV10's structures, and not those methods' own minima or saddles. RPBE has no dispersion term, so can put a state that dispersion binds, as it does a large adsorbed molecule, far too high. Short launches in RPBE start each run, seed its spins, and print the charges of r²SCAN+rVV10's orbitals, which they then hold still. Their energies and forces, of which VASP can warn, aren't used.", "search": "Paths were searched with the potential PET-MAD (PET-MAD-S 1.6, learned from r²SCAN without spin), with D3(BJ) added. From 8 choices of reacting atoms it relaxed 204 poses with the bonds half made, tried to climb from 32 of them to saddles, and drove the bonds from 20 other starts, and found 30 paths, repeats included. The choices were of these sorts: at the grafted Al, with the molecule's hydrogen going straight to the NMe₂; at the grafted Al, with the molecule's proton passed on by an OH bonded to two Al; at the grafted Al, with the molecule's proton passed on by an OH bonded to three Al. A second learned potential made 157 further searches for saddles and relaxed 200 poses of the adsorbed gas. 6 of the lowest paths were then tried in DFT. The record gives one that runs downhill from the gas if there is one, and otherwise the lowest, preferring those without side reactions. Each saddle has a negative curvature in DFT, and was followed down on both sides. A lower path, or another reaction altogether, may exist. Any barrier between the gas and the path's start wasn't searched for in DFT.", "zero_point_terms": "They are harmonic, from the vibrations of 14 atoms at and around the reacting bonds, with all the others held. Each is for r²SCAN+rVV10's own states, and needn't suit a method whose value is between others. None is given for a value whose free molecule isn't wholly among those atoms. DFT's are from central differences of 0.03 Å, which soften the turning of an X–H, so that a free H₂'s or HF's reads up to about 200i cm⁻¹. "}, "known_errors": ["This sort of step missed our check against measurements. Against 4 measured apparent activation energies, of silanes with silica's OH and of water with Al–CH₃, with zero-point terms added, r²SCAN+rVV10 was off by 0.27 eV on average (31% of their mean size), and too low in 2. On the same structures the error was 0.26 eV (30%) in HSE06-D3(BJ), 0.28 eV (33%) in rev-vdW-DF2, 0.48 eV (56%) in RPBE. Of 5 differences over 0.3 eV between those cases, r²SCAN+rVV10 had the right sign in 3, and was off by 0.45 eV (55%) on average. One reference was measured in supercritical CO₂, and one is our slope through two measured rates. No barrier of a metal precursor, or on a nitride, was checked. As a rough test of energies, one molecule's ligand exchanges in r²SCAN+rVV10 released this share of a whole cycle's measured heat, which includes the film's condensation: 72% for Al₂O₃. These checks, and any counts of repeated searches, are from calculations in our DFT code, another code. On our DFT code's structures for 81 cases, VASP's barriers and energies differed from that code's by a mean 0.016 eV in r²SCAN+rVV10 (1.4% of their mean size), by 0.009 eV or less in HSE06-D3(BJ) and RPBE (under 1%), and by 0.031 eV in rev-vdW-DF2 (3%). In the 38 quickest of 64 cases that were repeated whole, r²SCAN+rVV10's values differed by a median 0.013 eV (1%). But three of those searches ended with another path or site, and had values up to fourfold, or 1.5 eV, apart.", "In 97 random steps of this kind, searched with one potential, a second search with twice the tries found a path more than 0.1 eV lower, or one with no barrier, in 16, where barriers averaged 0.9 eV. Three slower ones hadn't ended, and neither search can find a mechanism that wasn't among its routes.", "In our DFT code, a finer k-mesh moved barriers and reaction energies by under 0.01 eV on average (under 1%), and by 0.17 eV at most.", "Energies are electronic ones, extrapolated to no smearing, with no zero-point, thermal or entropy terms and no spin–orbit coupling. They hold for this slab and coverage, and the slab's size wasn't varied for this case."], "reacting_bonds": {"site_and_mechanism": "at the grafted Al, with the molecule's proton passed on by an OH bonded to two Al", "bonds_to_form": ["Al154–O173", "H174–O113", "H134–N165"], "bonds_to_break": ["O173–H174", "O113–H134"], "bonds_free_to_break_or_stay": ["Al154–N165"]}, "outcome": "Two saddles were found on the path. The path's largest rise is from the path's end to the products apart.", "values": [{"quantity": "barrier", "definition": "The energy of saddle 2 less that of intermediate 1. It's the path's largest rise from a minimum to a later saddle.", "eV": {"r²SCAN+rVV10": 0.33, "HSE06-D3(BJ)": 0.4, "rev-vdW-DF2": 0.35, "RPBE": 0.53}, "agreement": "The slab's 3 methods with dispersion span 0.07 eV, or 21% of r²SCAN+rVV10's value.", "zero_point_term_to_add_eV": {"r²SCAN+rVV10": -0.01}}, {"quantity": "saddle's energy from the gas", "definition": "The energy of saddle 1 less that of the reactants apart. It's negative where the saddle lies below the gas's level. In RPBE, another of the path's saddles or minima gives a larger value, which is the one given.", "eV": {"r²SCAN+rVV10": -0.41, "HSE06-D3(BJ)": -0.32, "rev-vdW-DF2": -0.4, "RPBE": 0.1}, "agreement": "The slab's 3 methods with dispersion agree on the sign, and span 0.09 eV, or 22% of r²SCAN+rVV10's value. RPBE, without dispersion, has the opposite sign to r²SCAN+rVV10.", "zero_point_term_to_add_eV": {"r²SCAN+rVV10": 0.07}}, {"quantity": "reverse barrier", "definition": "The energy of saddle 1 less that of the path's end. It's the largest such rise on the way back from the path's end. In RPBE, another of the path's saddles or minima gives a larger value, which is the one given.", "eV": {"r²SCAN+rVV10": 1.07, "HSE06-D3(BJ)": 0.93, "rev-vdW-DF2": 0.89, "RPBE": 0.66}, "agreement": "The slab's 3 methods with dispersion span 0.18 eV, or 17% of r²SCAN+rVV10's value.", "zero_point_term_to_add_eV": {"r²SCAN+rVV10": -0.1}}, {"quantity": "largest rise", "definition": "Each method's own largest rise from one state to a later one, between the reactants and the products, among the states that it calculated. In r²SCAN+rVV10 it's from the path's end to the products apart.", "eV": {"r²SCAN+rVV10": 0.85, "HSE06-D3(BJ)": 0.72, "rev-vdW-DF2": 0.74, "RPBE": 0.53}, "agreement": "The slab's 3 methods with dispersion span 0.13 eV, or 15% of r²SCAN+rVV10's value."}, {"quantity": "adsorption energy", "definition": "The energy of the path's start less that of the reactants apart. It's negative where the gas binds, before it reacts. Only places near the reacting sites were searched.", "eV": {"r²SCAN+rVV10": -0.69, "HSE06-D3(BJ)": -0.64, "rev-vdW-DF2": -0.65, "RPBE": -0.25}, "agreement": "The slab's 3 methods with dispersion agree on the sign, and span 0.05 eV, or 7% of r²SCAN+rVV10's value. RPBE, without dispersion, has the same sign as r²SCAN+rVV10.", "zero_point_term_to_add_eV": {"r²SCAN+rVV10": 0.08}}, {"quantity": "reaction energy", "definition": "The energy of the products apart less that of the reactants apart. It's negative where the step releases energy. The surface after was relaxed from this path's end, and may not be in its lowest form.", "eV": {"r²SCAN+rVV10": -0.64, "HSE06-D3(BJ)": -0.53, "rev-vdW-DF2": -0.54, "RPBE": -0.9}, "agreement": "The slab's 3 methods with dispersion agree on the sign, and span 0.11 eV, or 17% of r²SCAN+rVV10's value. RPBE, without dispersion, has the same sign as r²SCAN+rVV10."}, {"quantity": "reaction energy to the lowest product found", "definition": "The same equation's energy, to the lowest product of a separate search over sites and conformers, which a learned potential proposed and DFT relaxed. No path to that product was calculated. This case's series take this value. Its route or site, before it relaxed: with the Al set on two O of the face's, in a search over the places beside its anchor. It's the lower of the two in r²SCAN+rVV10, but in RPBE the product of the plain reaction energy lies lower.", "eV": {"r²SCAN+rVV10": -0.72, "HSE06-D3(BJ)": -0.54, "rev-vdW-DF2": -0.6, "RPBE": -0.81}, "agreement": "The slab's 3 methods with dispersion agree on the sign, and span 0.18 eV, or 25% of r²SCAN+rVV10's value. RPBE, without dispersion, has the same sign as r²SCAN+rVV10."}, {"quantity": "reaction energy before anything leaves", "definition": "The energy of the path's end less that of the reactants apart.", "eV": {"r²SCAN+rVV10": -1.48, "HSE06-D3(BJ)": -1.25, "rev-vdW-DF2": -1.28, "RPBE": -0.56}, "agreement": "The slab's 3 methods with dispersion agree on the sign, and span 0.23 eV, or 16% of r²SCAN+rVV10's value. RPBE, without dispersion, has the same sign as r²SCAN+rVV10.", "zero_point_term_to_add_eV": {"r²SCAN+rVV10": 0.17}}, {"quantity": "desorption energy of what leaves", "definition": "The energy of the products apart less that of the path's end. It includes the surface's relaxation afterwards, and no barrier to it was searched for.", "eV": {"r²SCAN+rVV10": 0.85, "HSE06-D3(BJ)": 0.72, "rev-vdW-DF2": 0.74, "RPBE": -0.34}, "agreement": "The slab's 3 methods with dispersion agree on the sign, and span 0.13 eV, or 15% of r²SCAN+rVV10's value. RPBE, without dispersion, has the opposite sign to r²SCAN+rVV10."}], "rate_constants": {"about": "log₁₀ of rates in s⁻¹ over one saddle at one site, by harmonic transition-state theory. Each takes its method's energies, and r²SCAN+rVV10's quantum vibrations of the atoms that the zero-point terms cover, with those under 50 cm⁻¹ raised to that. The spread is that of the methods with dispersion. It isn't the whole error, since tunnelling, other paths, anharmonic motion and the other atoms' entropy are left out. None is given where a barrier is too low for the theory, or from a molecule that the method binds by under 3kT. They haven't been checked against measurements, and aren't rates of growth or etching.", "tables": [{"of": "From intermediate 1 over saddle 2. Another stretch of the step rises by more than this barrier, so the whole step can be slower.", "rates": [{"celsius": 100, "log10_per_second": {"r²SCAN+rVV10": 7.8, "HSE06-D3(BJ)": 6.9, "rev-vdW-DF2": 7.6, "RPBE": 5.1}, "spread_in_decades": 0.9}, {"celsius": 200, "log10_per_second": {"r²SCAN+rVV10": 8.7, "HSE06-D3(BJ)": 8.0, "rev-vdW-DF2": 8.5, "RPBE": 6.5}, "spread_in_decades": 0.7}, {"celsius": 300, "log10_per_second": {"r²SCAN+rVV10": 9.3, "HSE06-D3(BJ)": 8.7, "rev-vdW-DF2": 9.2, "RPBE": 7.5}, "spread_in_decades": 0.6}, {"celsius": 400, "log10_per_second": {"r²SCAN+rVV10": 9.8, "HSE06-D3(BJ)": 9.2, "rev-vdW-DF2": 9.6, "RPBE": 8.2}, "spread_in_decades": 0.6}]}]}, "notes": ["O173–H174 parted between intermediate 3 and the path's end, along a rough scan that rose by 0.01 eV at most and stayed below the highest saddle.", "Where two minima follow each other on the path, the saddle between them wasn't located. They can differ in conformation or in bonding.", "HSE06-D3(BJ)'s exact exchange is on VASP's coarser grid (PRECFOCK = Fast). "], "states": {"about": "All of these are r²SCAN+rVV10's, unless a key names another method. An atom's number is its place in the cell, and a bonded neighbour is any atom within about 1.3 times the sum of the covalent radii, which at a saddle can be a mere contact. Energies count from the surface before the step, with any arriving gas far away. An imaginary wavenumber is from DFT's curvature along a direction that the optimiser's model gave, so its size is roughly a lower limit. Stiff vibrations are the harmonic ones above 1300 cm⁻¹, of the atoms around the reacting bonds alone. A slab's gap and edges are those of the whole thin slab at its k-points, surface states and underside included, so they aren't the material's own. Where a molecule has no bound empty level, its LUMO is a state of its box. The dipole is the whole cell's, and is positive where its positive end is on top. Bader's charges are from VASP's smooth valence density, in basins that critic2 found, and in tests lay up to 0.23 e from those of our DFT code (about 6% of Si's, and 10% of H's). ", "in_order": [{"state": "the surface before the step", "is": "a minimum", "lengths_Å": {"H134–N165": 1.71, "O113–H134": 1.0, "Al154–N165": 1.86}, "stiff_vibrations_per_cm": [3023], "bonded_neighbours_Å": {"O113": "H134 1.00, Al109 1.79, Al99 1.88", "H134": "O113 1.00", "Al154": "O121 1.74, O128 1.85, N156 1.84, N165 1.86", "N165": "C166 1.45, C164 1.45, Al154 1.86"}, "bader_charges_e": {"O113": -1.55, "H134": 0.66, "Al154": 2.44, "N165": -1.45}, "gap_eV": {"r²SCAN+rVV10": 3.7, "HSE06-D3(BJ)": 4.31}, "band_edges_from_the_vacuum_eV": {"r²SCAN+rVV10": {"highest_filled": -4.5, "lowest_empty": -0.79}, "HSE06-D3(BJ)": {"highest_filled": -5.13, "lowest_empty": -0.82}}, "dipole_e_Å": 0.68}, {"state": "the arriving gas", "is": "a molecule of H₂O", "lengths_Å": {"O173–H174": 0.96}, "stiff_vibrations_per_cm": [1629, 3778, 3882], "bonded_neighbours_Å": {"O173": "H174 0.96, H175 0.96", "H174": "O173 0.96"}, "bader_charges_e": {"O173": -1.25, "H174": 0.62}, "homo_lumo_gap_eV": {"r²SCAN+rVV10": 7.19, "HSE06-D3(BJ)": 7.95}}, {"state": "the path's start", "is": "a minimum", "energy_eV": -0.69, "lengths_Å": {"Al154–O173": 4.89, "H174–O113": 5.63, "H134–N165": 1.71, "O173–H174": 0.96, "O113–H134": 1.0, "Al154–N165": 1.86}, "stiff_vibrations_per_cm": [1621, 2982, 3108, 3846], "bonded_neighbours_Å": {"O113": "H134 1.00, Al109 1.79, Al99 1.88", "H134": "O113 1.00", "Al154": "O121 1.74, O128 1.86, N156 1.84, N165 1.86", "N165": "C164 1.45, C166 1.46, Al154 1.86", "O173": "H174 0.96, H175 1.00", "H174": "O173 0.96"}, "bader_charges_e": {"O113": -1.55, "H134": 0.66, "Al154": 2.44, "N165": -1.45, "O173": -1.32, "H174": 0.62, "sum over the atoms from the gas": -0.03}, "gap_eV": {"r²SCAN+rVV10": 3.6, "HSE06-D3(BJ)": 4.19}, "dipole_e_Å": 0.68}, {"state": "saddle 1", "is": "a saddle", "energy_eV": -0.41, "lengths_Å": {"Al154–O173": 4.84, "H174–O113": 5.72, "H134–N165": 1.1, "O173–H174": 0.96, "O113–H134": 1.5, "Al154–N165": 1.95}, "angles_deg": {"H174–O173–Al154": 135, "N165–Al154–O173": 69, "O173–H174–O113": 31, "H134–O113–H174": 60, "O113–H134–N165": 143, "Al154–N165–H134": 88}, "stiff_vibrations_per_cm": [1569, 1643, 2330, 2992, 3845], "bonded_neighbours_Å": {"O113": "Al109 1.77, Al99 1.88", "H134": "N165 1.10", "Al154": "O121 1.72, O128 1.82, N156 1.85, N165 1.95", "N165": "H134 1.10, C166 1.47, C164 1.47, Al154 1.95", "O173": "H174 0.96, H175 1.01", "H174": "O173 0.96"}, "bader_charges_e": {"O113": -1.58, "H134": 0.56, "Al154": 2.46, "N165": -1.41, "O173": -1.33, "H174": 0.62}, "gap_eV": {"r²SCAN+rVV10": 3.7, "HSE06-D3(BJ)": 4.23}, "dipole_e_Å": 1.03}, {"state": "intermediate 1", "is": "a minimum", "energy_eV": -1.1, "lengths_Å": {"Al154–O173": 4.82, "H174–O113": 5.41, "H134–N165": 1.02, "O173–H174": 0.96, "O113–H134": 2.3, "Al154–N165": 2.09}, "stiff_vibrations_per_cm": [1301, 1444, 1617, 3104, 3347, 3850], "bonded_neighbours_Å": {"O113": "Al109 1.78, Al154 1.81, Al99 1.92", "H134": "N165 1.02", "Al154": "O121 1.75, O113 1.81, O128 2.00, N156 1.87, N165 2.09", "N165": "H134 1.02, C164 1.47, C166 1.48, Al154 2.09", "O173": "H174 0.96, H175 1.00", "H174": "O173 0.96"}, "bader_charges_e": {"O113": -1.64, "H134": 0.49, "Al154": 2.47, "N165": -1.28, "O173": -1.32, "H174": 0.62}, "gap_eV": {"r²SCAN+rVV10": 3.23, "HSE06-D3(BJ)": 3.77}, "dipole_e_Å": 0.79, "other_bonds_since_the_reactants": "O113–Al154 formed"}, {"state": "intermediate 2", "is": "a minimum", "energy_eV": -0.86, "lengths_Å": {"Al154–O173": 3.55, "H174–O113": 2.09, "H134–N165": 1.03, "O173–H174": 0.98, "O113–H134": 2.84, "Al154–N165": 2.07}, "other_bonds_since_the_reactants": "O113–Al154 formed"}, {"state": "saddle 2", "is": "a saddle", "energy_eV": -0.78, "lengths_Å": {"Al154–O173": 2.57, "H174–O113": 1.76, "H134–N165": 1.03, "O173–H174": 1.0, "O113–H134": 2.66, "Al154–N165": 2.1}, "angles_deg": {"H174–O173–Al154": 69, "N165–Al154–O173": 85, "O173–H174–O113": 137, "H134–O113–H174": 94, "O113–H134–N165": 86, "Al154–N165–H134": 98}, "stiff_vibrations_per_cm": [1368, 1488, 1587, 3160, 3181, 3840], "bonded_neighbours_Å": {"O113": "Al109 1.81, Al154 1.88, Al99 1.98", "H134": "N165 1.03", "Al154": "O121 1.78, O113 1.88, O128 1.98, N156 1.90, N165 2.10", "N165": "H134 1.03, C164 1.47, C166 1.47, Al154 2.10", "O173": "H175 0.96, H174 1.00", "H174": "O173 1.00"}, "bader_charges_e": {"O113": -1.62, "H134": 0.52, "Al154": 2.48, "N165": -1.32, "O173": -1.32, "H174": 0.67}, "gap_eV": {"r²SCAN+rVV10": 3.22, "HSE06-D3(BJ)": 3.77}, "dipole_e_Å": 0.83, "other_bonds_since_the_reactants": "O113–Al154 formed"}, {"state": "intermediate 3", "is": "a minimum", "energy_eV": -0.81, "lengths_Å": {"Al154–O173": 2.16, "H174–O113": 1.69, "H134–N165": 1.04, "O173–H174": 1.01, "O113–H134": 2.69, "Al154–N165": 2.12}, "other_bonds_since_the_reactants": "O113–Al154 formed"}, {"state": "the path's end", "is": "a minimum", "energy_eV": -1.48, "lengths_Å": {"Al154–O173": 1.82, "H174–O113": 0.97, "H134–N165": 1.03, "O173–H174": 2.08, "O113–H134": 2.81, "Al154–N165": 2.11}, "stiff_vibrations_per_cm": [1329, 1505, 3226, 3674, 3868], "bonded_neighbours_Å": {"O113": "H174 0.97, Al109 1.83, Al99 1.97", "H134": "N165 1.03", "Al154": "O173 1.82, O121 1.82, O128 1.98, N156 1.89, N165 2.11", "N165": "H134 1.03, C164 1.47, C166 1.47, Al154 2.11", "O173": "H175 0.96, Al154 1.82", "H174": "O113 0.97"}, "bader_charges_e": {"O113": -1.5, "H134": 0.48, "Al154": 2.48, "N165": -1.27, "O173": -1.43, "H174": 0.66}, "gap_eV": {"r²SCAN+rVV10": 3.51, "HSE06-D3(BJ)": 4.05}, "dipole_e_Å": 0.77}, {"state": "the surface after the step", "is": "a minimum", "lengths_Å": {"Al154–O173": 1.74, "H174–O113": 0.97, "O173–H174": 1.92}, "stiff_vibrations_per_cm": [3681, 3882], "bonded_neighbours_Å": {"O113": "H174 0.97, Al109 1.80, Al99 1.91", "Al154": "O173 1.74, O121 1.74, O128 1.87, N156 1.85", "O173": "H175 0.96, Al154 1.74", "H174": "O113 0.97"}, "bader_charges_e": {"O113": -1.52, "Al154": 2.46, "O173": -1.46, "H174": 0.69}, "gap_eV": {"r²SCAN+rVV10": 3.94, "HSE06-D3(BJ)": 4.54}, "band_edges_from_the_vacuum_eV": {"r²SCAN+rVV10": {"highest_filled": -4.72, "lowest_empty": -0.78}, "HSE06-D3(BJ)": {"highest_filled": -5.39, "lowest_empty": -0.84}}, "dipole_e_Å": 0.59}, {"state": "the leaving gas", "is": "a molecule of C₂H₇N", "lengths_Å": {"H134–N165": 1.01}, "stiff_vibrations_per_cm": [1473, 3494], "bonded_neighbours_Å": {"H134": "N165 1.01", "N165": "H134 1.01, C166 1.45, C164 1.45"}, "bader_charges_e": {"H134": 0.4, "N165": -1.14}, "homo_lumo_gap_eV": {"r²SCAN+rVV10": 5.13, "HSE06-D3(BJ)": 5.61}}]}, "structures": {"about": "Positions in Å of the reacting groups and the atoms that hold them, with the vacuum along +z. The slab is periodic in its plane, so two bonded atoms may be printed a cell apart. The minima and saddles are r²SCAN+rVV10's.", "the path's start": "Al99 2.69 0.51 11.40; Al109 3.60 3.08 11.69; O113 2.43 2.00 12.52; O121 0.66 4.28 12.65; O128 3.18 4.57 12.80; H134 2.40 2.00 13.52; Al154 1.77 4.31 13.98; N156 1.73 5.85 15.01; C164 0.86 2.17 15.64; N165 2.02 2.77 14.99; C166 3.14 2.82 15.92; H167 0.03 2.09 14.93; H168 0.52 2.75 16.52; H169 1.09 1.16 15.99; H170 2.92 3.40 16.83; H171 4.02 3.28 15.45; H172 3.44 1.81 16.23; O173 6.51 3.51 14.90; H174 6.89 3.21 15.73; H175 7.12 3.22 14.17", "saddle 1": "Al99 2.68 0.56 11.46; Al109 3.60 3.04 11.69; O113 2.44 2.05 12.58; O121 0.65 4.26 12.61; O128 3.22 4.56 12.75; H134 2.38 1.96 14.08; Al154 1.84 4.08 13.84; N156 1.73 5.50 15.02; C164 0.90 1.99 15.62; N165 2.11 2.52 14.98; C166 3.22 2.64 15.93; H167 0.15 1.77 14.84; H168 0.49 2.72 16.32; H169 1.12 1.07 16.17; H170 2.96 3.34 16.72; H171 4.12 3.00 15.42; H172 3.45 1.67 16.38; O173 6.54 3.50 14.89; H174 7.05 3.39 15.70; H175 7.13 3.23 14.13", "saddle 2": "Al99 2.68 0.63 11.52; Al109 3.65 3.10 11.65; O113 2.52 2.19 12.72; O121 0.66 4.20 12.59; O128 3.19 4.59 12.62; H134 0.29 1.78 14.11; Al154 1.88 3.62 13.75; N156 1.98 5.06 14.98; C164 -0.28 2.84 15.73; N165 0.77 2.25 14.90; C166 1.45 1.18 15.64; H167 -0.80 3.63 15.19; H168 0.16 3.30 16.62; H169 -1.00 2.08 16.06; H170 2.00 1.61 16.49; H171 2.12 0.64 14.97; H172 0.72 0.47 16.04; O173 3.94 2.56 14.84; H174 3.58 1.98 14.11; H175 3.93 2.03 15.64", "the path's end": "Al99 2.70 0.55 11.39; Al109 3.61 3.12 11.65; O113 2.45 2.08 12.61; O121 0.70 4.26 12.67; O128 3.14 4.64 12.62; H134 0.15 2.20 14.21; Al154 1.89 4.04 14.03; N156 1.78 5.65 15.01; C164 -0.51 3.39 15.72; N165 0.58 2.70 15.00; C166 1.16 1.66 15.86; H167 -0.95 4.15 15.08; H168 -0.10 3.89 16.60; H169 -1.28 2.68 16.05; H170 1.68 2.11 16.71; H171 1.87 1.06 15.28; H172 0.38 1.00 16.25; O173 3.35 3.24 14.78; H174 2.88 1.75 13.41; H175 3.39 3.24 15.74"}, "notes_on_the_results": {"doubts": ["The barrier counts from intermediate 1, in which a bond has already changed, and which lies 0.41 eV below the whole adsorbed gas."]}, "run_times": ["search for the lowest product with the learned potential PET-MAD and D3(BJ), 2 runs (175 to 182 atoms): 937 to 960 s each on 16 vCPUs (AMD EPYC).", "first guesses at the step's saddles with the learned potential PET-MAD and D3(BJ), 2 runs (175 to 182 atoms): 874 to 888 s each on 16 vCPUs (AMD EPYC).", "relaxations with a learned potential, and not DFT, 3 runs (165 to 175 atoms): 38 to 51 s each on one shared H100.", "checks of the proposed structures with the learned potential PET-MAD and D3(BJ), 3 runs (175 to 182 atoms): 83 to 701 s each on 8 vCPUs (AMD EPYC).", "r²SCAN+rVV10 relaxation in VASP, with the learned potential PET-MAD choosing the steps, 16 runs (154 to 175 atoms): 326 to 1,155 s each on 32 vCPUs (AMD EPYC, Intel Xeon).", "r²SCAN+rVV10 single point in VASP, after a rough start in RPBE, 23 runs (154 to 175 atoms): 260 to 1,197 s each on 32 vCPUs (AMD EPYC, Intel Xeon).", "r²SCAN+rVV10 relaxation of a molecule in VASP, with the learned potential PET-MAD choosing the steps, 5 runs (3 to 28 atoms): 92 to 6,200 s each on 8 vCPUs (AMD EPYC, Intel Xeon).", "r²SCAN+rVV10 single point of a molecule in VASP, after a rough start in RPBE, 4 runs (3 to 28 atoms): 86 to 241 s each on 8 vCPUs (AMD EPYC, Intel Xeon).", "relaxations with the learned potential PET-MAD and D3(BJ), 2 runs (165 to 172 atoms): 208 to 318 s each on 16 vCPUs (AMD EPYC).", "search for the step's paths with the learned potential PET-MAD and D3(BJ) (175 atoms): 11,006 s on 16 vCPUs (AMD EPYC).", "searches for saddles and their ends with a learned potential, and not DFT, 3 runs (175 atoms): 28 to 602 s each on one shared H100.", "turning groups about their bonds, with no energies: 4 s on 4 vCPUs (AMD EPYC).", "r²SCAN+rVV10 search for saddles and their ends in VASP, with the learned potential PET-MAD choosing the steps (175 atoms): 17,190 s on 32 vCPUs (AMD EPYC).", "rev-vdW-DF2 single point in VASP, after a rough start in RPBE, 8 runs (165 to 175 atoms): 225 to 394 s each on 16 vCPUs (AMD EPYC, Intel Xeon).", "RPBE single point in VASP, after a rough start in RPBE, 8 runs (165 to 175 atoms): 214 to 331 s each on 16 vCPUs (AMD EPYC, Intel Xeon).", "HSE06-D3(BJ) single point in VASP, after a rough start in RPBE, 8 runs (165 to 175 atoms): 660 to 1,476 s each on 32 vCPUs (AMD EPYC, Intel Xeon).", "rev-vdW-DF2 single point of a molecule in VASP, after a rough start in RPBE, 2 runs (3 to 10 atoms): 31 to 59 s each on 8 vCPUs (AMD EPYC).", "RPBE single point of a molecule in VASP, after a rough start in RPBE, 2 runs (3 to 10 atoms): 17 to 37 s each on 8 vCPUs (AMD EPYC).", "HSE06-D3(BJ) single point of a molecule in VASP, after a rough start in RPBE, 2 runs (3 to 10 atoms): 25 to 42 s each on 8 vCPUs (AMD EPYC).", "r²SCAN+rVV10 force constants by finite differences in VASP, 7 runs (165 to 175 atoms): 5,332 to 10,042 s each on 32 vCPUs (AMD EPYC, Intel Xeon).", "r²SCAN+rVV10 force constants by finite differences in VASP, 2 runs (3 to 10 atoms): 363 to 859 s each on 8 vCPUs (AMD EPYC)."]}